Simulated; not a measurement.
{"formula": "HfAgAuZn", "space_group": "F-43m", "property": "Bader charges", "method": {"name": "r²SCAN, with Bader's analysis of the density", "program": "our DFT code", "known_error": "In our tests on over 100 crystals, our DFT code's and VASP's mean charges of an element differed by 0.01 e in the median, and by about 0.3 e at most, in perchlorates, where our DFT code's match a calculation with all the electrons."}, "notes": ["A Bader charge is not an oxidation state: in a salt it's usually smaller, and in an alloy it also counts how the atoms share the space.", "Our own script averages the atoms' charges, and gives any maximum of the density on a bond between two like atoms of a non-metal or metalloid to those atoms.", "Electrons between the atoms, as in an electride, count as an atom's unless the density has a maximum there.", "The values leave out spin–orbit coupling."], "structure": {"cell": {"a": 6.508}, "sites": [["Hf", "4a", 0, 0, 0], ["Ag", "4b", 0.5, 0.5, 0.5], ["Au", "4c", 0.25, 0.25, 0.25], ["Zn", "4d", 0.75, 0.75, 0.75]], "relaxed_in": "r²SCAN", "starting_structure": "a calculated one from the Open Quantum Materials Database"}, "values": {"mean_charges_e": {"Hf": 1.67, "Ag": -0.27, "Au": -1.22, "Zn": -0.18}, "mean_basin_volumes_Å3": {"Hf": 14.1, "Ag": 17.5, "Au": 22.1, "Zn": 15.3}}, "ground_state": {"method": "r²SCAN", "program": "our DFT code", "energy_above_hull_meV_per_atom": 114, "magnetic_order": "none"}, "run_times": {"this_property": ["Our DFT code, r²SCAN single point with Bader charges (4 atoms, 15×15×15 k-mesh): 28 s on 4 vCPUs (Intel Xeon)."]}}